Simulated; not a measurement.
{"formula": "Ca8PtN4", "space_group": "F-43m", "property": "band gap under pressure", "method": {"name": "r²SCAN, from cells of slightly less and more volume with the shape and atoms relaxed, at 0 K", "program": "dft", "known_error": "In our tests of r²SCAN on nine mostly stiff crystals without moments, the gap's dE/d ln V was on average 1.0 eV from the measured one and its dE/dP 7 meV per GPa, though a soft crystal's error per GPa can be many times that."}, "notes": ["The slopes leave out spin–orbit coupling, which can change them.", "The remaining notes are on the crystal's structure and ground state.", "With spin–orbit coupling a gap in r²SCAN is usually too narrow, so it needn't be nearer the real one than the gap without."], "caution": "Some of these results are doubtful; see the notes after them.", "values": {"gap_slope_with_pressure_meV_per_GPa": -7.3, "gap_slope_with_log_volume_eV": 0.39, "least_direct_gap_slope_with_log_volume_eV": 0.87, "hydrostatic_bulk_modulus_GPa": 53.1}, "structure": {"cell": {"a": 10.546}, "sites": [["Ca", "16e", 0.1454, 0.1454, 0.1454], ["Ca", "16e", 0.608, 0.608, 0.608], ["Pt", "4a", 0, 0, 0], ["N", "16e", 0.3765, 0.3765, 0.3765]], "relaxed_in": "r²SCAN", "starting_structure": "a calculated one from the Alexandria database"}, "ground_state": {"method": "r²SCAN", "program": "dft", "energy_above_hull_meV_per_atom": 88, "band_gap_eV": 0.65, "band_gap_with_spin_orbit_eV": 0.46, "magnetic_order": "none"}, "notes_on_the_results": {"notes": ["With 2% less and more volume (steps of 0.02 in ln V), and the shape and atoms relaxed, the pressure changes by +1.10 and −1.02 GPa, which is a bulk modulus of 53.1 GPa.", "The r²SCAN gap changes by −8 meV when squeezed and by +7 meV when stretched, so dE/d ln V is 0.39 eV and dE/dP is −7.3 meV per GPa.", "The least direct gap changes by −18 meV when squeezed and by +17 meV when stretched, so its dE/d ln V is 0.87 eV and its dE/dP is −16.4 meV per GPa.", "A slope of under 1 eV in the volume is within the method's error, so even its sign is unsure.", "The remaining notes are on the crystal's structure and ground state.", "At its size, the gap in r²SCAN is typically 20 to 40% too narrow, by our tests, and can be under half the real one."]}, "run_times": {"this_property": ["r²SCAN relaxation in a fixed cell, 3 runs (13 atoms, 5×5×5 k-mesh): from 14 s (1 step) to 25 s (4 steps) on 4 vCPUs (AMD EPYC), summing to 62 s.", "r²SCAN single point with band energies, 3 runs (13 atoms): from 12 s (5×5×5 k-mesh, bands at 9 k-points) to 15 s (4×4×4 k-mesh, bands at 10 k-points) on 4 vCPUs (AMD EPYC), summing to 39 s.", "Together these used 6.7 vCPU-minutes."]}}